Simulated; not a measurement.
{"film": "amorphous In–Ga oxide (In:Ga = 1:5)", "defect": "an oxygen vacancy", "method": "Plane-wave PAW DFT in VASP 6.6.1, with the potentials In_d, Ga_d_GW, Zn, O and H, at 450 eV, in a periodic amorphous cell of about 72 metal atoms, made self-consistent at the one k-point (¼, ¼, ¼). Each run begins with a rough one in PBEsol, which in a charged cell gives a BRMIX warning, as it starts from neutral atoms. Every run is a single point at a structure that r²SCAN relaxed in our DFT code, in a cell that a learned potential had quenched. A defect's structure is a minimum from a search about one site. It needn't be the lowest there, nor its charge the stable one. The cell has one defect for about 100 O, and a uniform background cancels any charge. Its O are matched to the perfect film's by the least movement, which also names any vacant site, and a distance from the defect is from the nearest of that site and its H. The O K edge is the absorption of X-rays by one O's 1s electron, in the dipole approximation, as the mean of three polarisations. The cell is made self-consistent, without spin, with a whole 1s electron or half of one taken from that O and from the cell, in the meta-GGA r²SCAN or LAK. With that density held, the empty levels are found at four special k-points. A line's energy is its level, plus the cost in total energy of the whole hole in the same functional, plus one constant for each method, which puts crystalline ZnO's highest peak at 537.6 eV, the median of seven published spectra, which span 1.1 eV. Lines are Gaussians, 1 eV wide at half height, and there are no vibrations or excitations of a second electron. Everything is for 528 to 548 eV. The edge is where the cross-section first reaches 0.25 Mb, the mean energy is weighted by it, and a peak is a maximum that stands out by 3% of the highest. An initial-state shift is the depth of r²SCAN's 1s level with no hole, less the mean in the perfect cell. For that, the levels of the half of the atoms that lie furthest from the defect are aligned with the perfect cell's. The O is the hydroxyl's, or at a vacancy the one within 4 Å whose level the vacancy changes most, up or down. It's compared with the O at the same site of the perfect film. A film's spectrum would be the mean over all its O. In, Ga and Zn count as bonded to O within 2.65, 2.35 and 2.5 Å, and to H within 2.45, 2.2 and 2.25, and H to O within 1.3.", "film's_making": "The film is modelled by 8 cubic, periodic and stoichiometric cells of 180 atoms, with no surface and no hydrogen of their own. A learned potential cooled each from a melt, at 10 K/ps from 1,900 to 700 K, at no pressure. r²SCAN relaxed the cells to zero pressure, though a cube keeps a shear stress of about 1 GPa, and aged them: it put a vacancy (neutral, and +2) or a proton at each O, or a hydride beside each metal atom, relaxed, undid that and relaxed again, and kept any form that was over 0.04 eV lower with no O–O or metal–metal bond. A wider search can still find lower ones. A sputtered or ALD film isn't made so, and its structure may differ.", "known_errors": "At three sites in r²SCAN with a whole hole, a 3×3×3 mesh in place of the four k-points changed the cross-section by 1% on average, and moved the edge and peaks by at most 0.1 eV, though a faint peak can come or go. No larger cell was tried, and no second code has repeated a spectrum.", "lab_check": "Six measured peaks of crystalline β-Ga₂O₃, In₂O₃ and Mg(OH)₂ were compared with our nearest ones. On the scale that we had fixed beforehand, from the highest peaks of ZnO and MgO, r²SCAN's with a whole hole were 1.0 eV off on average, or 30% of the peaks' spacing, which misses our bar of 15%. That matched different peaks of MgO, so after seeing the spectra we set the scale here on ZnO alone. On it the miss is 0.5 eV (15%) with a whole hole in either functional, which is no fresh test. Half a hole does as well on the oxides, but gives no separate first peak in the hydroxide. The heights weren't checked, and we found no measured spectrum of a film like these or of a defect.", "series": "O K edges: oxygen vacancies in amorphous In–Ga oxide (In:Ga = 1:5)", "cell": {"name": "cell 6, site 101", "atoms_with_no_defect": "In12 Ga60 O108", "side_Å": 13.13, "film's_density_g/cm³": 5.5}, "charge": "0", "metals_about_the_vacant_site_in_the_perfect_film": "InGa2", "atoms_within_4_Å_of_the_defect_or_described_below,_by_their_numbers_in_this_cell,_xyz_in_Å": "the vacant site: 0.00 0.00 0.00; Ga 24: 0.10 -1.27 0.00; Ga 34: 0.49 0.46 1.67; O 108: 1.53 -0.93 -1.22; In 9: 0.59 0.71 -2.23; O 142: -1.20 -2.18 -0.89; O 75: -2.56 1.29 0.36; O 136: 2.17 1.51 1.25; O 132: 0.56 -2.74 1.05; O 91: 0.87 2.64 -1.13; O 121: -0.38 1.63 2.71; O 145: -1.15 1.83 -2.36; O 86: 1.17 -0.77 2.96; Ga 71: -2.65 1.24 -1.52; Ga 41: -2.95 -1.76 -0.93; Ga 58: 1.82 3.10 0.35; Ga 26: 3.15 -1.64 -0.74; O 162: -0.09 -0.89 -3.52; O 144: -2.85 -0.47 -2.29; O 130: -1.88 -1.67 2.78; O 128: 3.29 -1.53 1.09; Ga 22: -0.90 -3.09 2.10", "O": "atom 142", "is": "the most changed O within 4 Å", "neighbours_(and_how_many_O_each_metal_has)": "Ga at 1.80 Å (4 O), Ga at 1.82 Å (3 O)", "from_the_defect_Å": 2.64, "in_the_perfect_film": "Ga at 1.81 Å (4 O), Ga at 1.86 Å (4 O), Ga at 2.11 Å (5 O)", "moved_from_there_Å": 0.43, "initial-state_shift_in_r²SCAN_eV": -1.02, "of_which_the_change_from_the_perfect_film_eV": -0.56, "absorption_in_the_perfect_film": {"cross-section_in_Mb_at_every_0.5_eV_from_528_eV": {"r²SCAN, whole hole": "0.00 0.00 0.00 0.00 0.00 0.00 0.01 0.03 0.09 0.22 0.46 0.83 1.09 1.09 1.05 0.97 0.74 0.56 0.54 0.58 0.61 0.66 0.78 0.88 0.87 0.68 0.55 0.51 0.47 0.42 0.39 0.39 0.41 0.45 0.46 0.45 0.44 0.42 0.42 0.40 0.35", "r²SCAN, half a hole": "0.00 0.00 0.00 0.00 0.00 0.01 0.02 0.05 0.11 0.20 0.36 0.59 0.86 0.98 1.02 1.14 1.01 0.75 0.65 0.65 0.66 0.73 0.84 0.99 1.06 0.93 0.78 0.68 0.61 0.54 0.48 0.47 0.51 0.54 0.55 0.54 0.52 0.52 0.51 0.45 0.40", "LAK, whole hole": "0.00 0.00 0.00 0.00 0.00 0.00 0.01 0.04 0.10 0.24 0.49 0.85 1.06 1.07 1.02 0.89 0.67 0.52 0.53 0.58 0.58 0.62 0.73 0.84 0.84 0.67 0.53 0.49 0.46 0.41 0.39 0.39 0.40 0.45 0.46 0.45 0.44 0.42 0.41 0.38 0.34"}, "peaks_in_eV_(and_Mb)": {"r²SCAN, whole hole": "534.2 (1.11), 539.7 (0.90), 544.8 (0.46)", "r²SCAN, half a hole": "535.5 (1.15), 539.9 (1.06), 545.1 (0.55)", "LAK, whole hole": "534.2 (1.08), 539.7 (0.87), 544.8 (0.46)"}, "edge_eV": {"r²SCAN, whole hole": 532.59, "r²SCAN, half a hole": 532.68, "LAK, whole hole": 532.53}, "mean_energy_eV": {"r²SCAN, whole hole": 539.09, "r²SCAN, half a hole": 539.5, "LAK, whole hole": 539.09}}, "absorption_with_the_defect": {"cross-section_in_Mb_at_every_0.5_eV_from_528_eV": {"r²SCAN, whole hole": "0.00 0.00 0.00 0.00 0.00 0.03 0.11 0.26 0.44 0.64 0.75 0.72 0.66 0.61 0.64 0.68 0.65 0.68 0.71 0.70 0.74 0.78 0.70 0.58 0.57 0.59 0.52 0.45 0.43 0.42 0.44 0.46 0.48 0.51 0.49 0.42 0.41 0.42 0.41 0.40 0.38", "r²SCAN, half a hole": "0.00 0.00 0.00 0.01 0.02 0.07 0.15 0.27 0.43 0.62 0.76 0.76 0.68 0.62 0.64 0.70 0.75 0.81 0.79 0.76 0.84 0.89 0.80 0.75 0.79 0.73 0.62 0.57 0.53 0.51 0.52 0.54 0.59 0.60 0.55 0.52 0.52 0.50 0.47 0.46 0.45", "LAK, whole hole": "0.00 0.00 0.00 0.00 0.01 0.03 0.12 0.27 0.44 0.63 0.71 0.68 0.64 0.59 0.64 0.71 0.67 0.66 0.67 0.66 0.70 0.75 0.69 0.59 0.57 0.57 0.51 0.45 0.42 0.40 0.41 0.44 0.47 0.50 0.48 0.42 0.41 0.40 0.39 0.38 0.37"}, "peaks_in_eV_(and_Mb)": {"r²SCAN, whole hole": "533.0 (0.75), 535.4 (0.68), 538.4 (0.79), 540.4 (0.59), 544.6 (0.52)", "r²SCAN, half a hole": "533.2 (0.77), 536.6 (0.81), 538.4 (0.90), 540.0 (0.79), 544.3 (0.61)", "LAK, whole hole": "533.0 (0.71), 535.5 (0.71), 538.5 (0.75), 544.6 (0.50)"}, "edge_eV": {"r²SCAN, whole hole": 531.46, "r²SCAN, half a hole": 531.43, "LAK, whole hole": 531.44}, "mean_energy_eV": {"r²SCAN, whole hole": 538.93, "r²SCAN, half a hole": 539.17, "LAK, whole hole": 538.91}}, "change_from_the_perfect_film_eV": {"edge": {"r²SCAN, whole hole": -1.13, "r²SCAN, half a hole": -1.26, "LAK, whole hole": -1.09}, "mean energy": {"r²SCAN, whole hole": -0.16, "r²SCAN, half a hole": -0.32, "LAK, whole hole": -0.18}}, "run_times": ["r²SCAN ground state, with core levels and field gradients, in VASP, 2 runs (179 to 180 atoms): 628 to 748 s each on 16 vCPUs (Intel Xeon).", "r²SCAN single point with a core hole, and its absorption at that density, in VASP, 2 runs (179 to 180 atoms): 2,362 to 2,592 s each on 16 vCPUs (AMD EPYC, Intel Xeon).", "r²SCAN single point with half a core hole, and its absorption at that density, in VASP, 2 runs (179 to 180 atoms): 1,670 to 3,041 s each on 16 vCPUs (AMD EPYC, Intel Xeon).", "LAK single point with a core hole, and its absorption at that density, in VASP, 2 runs (179 to 180 atoms): 2,393 to 2,817 s each on 16 vCPUs (AMD EPYC, Intel Xeon).", "LAK ground state, with core levels and field gradients, in VASP, 2 runs (179 to 180 atoms): 712 to 848 s each on 16 vCPUs (AMD EPYC, Intel Xeon)."]}